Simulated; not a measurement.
{"formula": "TiO2", "space_group": "I4_1/amd", "property": "a calculation that gave no result", "of": {"calculation": "a search for hops corrected by DFT", "settings": {"ion": "O", "by": "vacancy", "directions": 1}}, "method": {"name": "a search for hops corrected by DFT, for the crystal as relaxed in r²SCAN", "program": "UPET 0.3.1, and the DFT code"}, "notes": ["The remaining notes are on the crystal's structure and ground state.", "The gap in r²SCAN is typically 20 to 30% too narrow, by our tests."], "structure": {"origin_choice": 2, "cell": {"a": 3.778, "c": 9.584}, "sites": [["Ti", "4a", 0, 0.75, 0.125], ["O", "8e", 0, 0.25, 0.0823]], "relaxed_in": "r²SCAN", "starting_structure": "a measured one from the Crystallography Open Database"}, "ground_state": {"method": "r²SCAN", "program": "dft", "energy_above_hull_meV_per_atom": 0, "magnetic_order": "none"}, "notes_on_the_results": {"notes": ["No barrier is given for O by vacancies, since DFT didn't settle the saddle in 10 steps from the learned potential's structure. The search ran in the learned potential PET-MAD, in a supercell of 54 atoms that repeats every 9.3 Å, with the crystal's lattice held. The vacancy is made by removing O²⁻, against a uniform background charge. As the potential relaxes it, without DFT, the vacancy is split, with one O between two empty sites that lie 2.46 Å apart (that O has 2 Ti at 1.79 Å). It is 0.01 eV higher on a single site. In r²SCAN, with the potential's correction for the cell's size, the plain vacancy is the lowest, and the split vacancy is 0.04 eV higher. Energies are counted from the vacancy's lowest form, and the potential's values, with the same correction for the cell's size, are in brackets. Those, and the lengths of the hops, come from structures that the potential relaxed and DFT didn't. The vacancy's hop calculated in r²SCAN is one from the plain vacancy to the split vacancy, of 1.16 Å in the bc plane, with its saddle at 0.12 eV (0.02). DFT's steps broke off before they had settled the saddle at 0.12 eV, so that energy is only the last step's, and is no result. The potential's own energies, on structures that it relaxed and DFT didn't, give 0.02 eV. Taken as they stand, DFT's give a path along a, or along a like direction in a separate row at 0.12 eV, which includes 0.00 eV for the cell's size, from structures that the potential relaxed and DFT didn't. That figure comes from a run that broke down, so it is no result. In the supercell the potential has 0.01 eV for the saddle that limits its own easiest path, and on the same structures, with no atom moved, a second potential, PET-OMat, has −0.13 eV."]}, "run_times": {"this_calculation": ["The learned potential PET-MAD, relaxations and nudged elastic bands for a vacancy's hops (53 atoms, at least 9 paths, minima and saddles relaxed again with 323 atoms): 16 min on 16 vCPUs (Intel Xeon).", "The learned potential PET-MAD, finite-difference Hessian to precondition DFT's steps, 3 runs (53 atoms): 33 to 58 s each on 4 vCPUs, summing to 2.4 min.", "r²SCAN single point, 15 runs (53 atoms, 1 k-point, charged cell): 11 to 45 s each on 4 vCPUs, summing to 5.5 min.", "Together these used 4.7 vCPU-hours."]}}